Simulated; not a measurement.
{"formula": "Zr3MnRu4", "space_group": "P4/mmm", "property": "altermagnetism and spin splitting", "method": {"name": "r²SCAN", "program": "dft", "known_error": "Its classing of a given order agreed with a second analysis for all 137 antiferromagnets in our tests, so it is as sure as the calculated order and structure."}, "notes": ["In the calculated order, spins are opposed in half of the Mn–Mn pairs at 3.23 Å and in half at 4.57 Å. The real crystal's pattern can be another.", "The remaining notes are on the crystal's structure and ground state.", "A non-collinear magnetic order, of which none was calculated, may be lower.", "r²SCAN can give a metal moments that are too large, or that the real one lacks, and can choose the wrong order."], "values": {"is_altermagnet": false, "largest_spin_moment_within_a_sphere_μB": 3.91}, "structure": {"cell": {"a": 3.234, "c": 12.61}, "sites": [["Zr", "1a", 0, 0, 0], ["Zr", "2g", 0, 0, 0.2624], ["Mn", "1b", 0, 0, 0.5], ["Ru", "2h", 0.5, 0.5, 0.1281], ["Ru", "2h", 0.5, 0.5, 0.3844]], "relaxed_in": "r²SCAN", "starting_structure": "a calculated one from the Alexandria database"}, "ground_state": {"method": "r²SCAN", "program": "dft", "energy_above_hull_meV_per_atom": 27, "magnetic_order": "antiferromagnetic"}, "notes_on_the_results": {"notes": ["It isn't an altermagnet, since a translation takes one spin's atoms to the other's, which makes the two spins' bands the same at every k-point. None of the orders that were searched is one."]}}